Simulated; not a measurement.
{"formula": "SrYAl", "space_group": "Cmcm", "property": "a calculation that gave no result", "of": {"calculation": "magnetocrystalline anisotropy", "settings": {"functional": "r2SCAN", "self-consistent": false}}, "method": {"name": "magnetocrystalline anisotropy, for the crystal as relaxed in r²SCAN", "program": "dft"}, "notes": ["The remaining notes are on the crystal's structure and ground state.", "r²SCAN can give a metal moments that are too large, or that the real one lacks, and can choose the wrong order."], "caution": "The crystal's structure or ground state is in some doubt; see the notes after the results.", "structure": {"cell": {"a": 4.415, "b": 23.007, "c": 4.21}, "sites": [["Sr", "4c", 0, 0.1823, 0.25], ["Y", "4c", 0, 0.4364, 0.25], ["Al", "4c", 0, 0.0354, 0.25]], "relaxed_in": "r²SCAN", "starting_structure": "a calculated one from the Alexandria database"}, "ground_state": {"method": "r²SCAN", "program": "dft", "energy_above_hull_meV_per_atom": 74, "magnetic_order": "ferromagnetic", "kind_of_order_is_decided_in_this_method": false}, "notes_on_the_results": {"notes": ["The anisotropy is not settled, since the spins' response to spin–orbit coupling could not be solved.", "The remaining notes are on the crystal's structure and ground state.", "The magnetic order is undecided, since the lowest states are too close to rank with confidence."]}, "run_times": {"this_calculation": ["r²SCAN single point with force-theorem magnetic anisotropy, stopped by an error (6 atoms, 243 k-points, spin-polarised): 79 s on 16 vCPUs (Intel Xeon)."]}}